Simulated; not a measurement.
{"formula": "C13H10Cl2N2O", "space_group": "P-1", "property": "spin–orbit splittings at the band edges", "method": {"name": "r²SCAN with spin–orbit coupling", "program": "dft", "known_error": "In our tests on 11 semiconductors with no atom heavier than tellurium, r²SCAN's split-off energies were typically 5% under the measured ones (in Carrier and Wei, arXiv:cond-mat/0403409), while its gaps are usually too narrow, and its spin splittings have had only one test against measurement (Sakano et al., arXiv:1205.3005)."}, "notes": ["The bands, and so the gap, were made self-consistent with spin–orbit coupling, with no atom moved.", "The crystal has an inversion, which with time reversal keeps every level twofold, so no band's spins are split.", "Coordinates of k are in the reciprocal axes of the conventional cell.", "The remaining notes are on the crystal's structure and ground state.", "In a crystal of molecules, the gap in r²SCAN+rVV10 was typically 35 to 45% narrower than by G₀W₀ in our tests."], "structure": {"cell": {"a": 6.872, "b": 7.773, "c": 11.841, "alpha": 105.56, "beta": 101.89, "gamma": 96.76}, "sites": [["C", "2i", 0.0567, 0.3204, 0.3144], ["C", "2i", 0.0594, 0.1372, 0.2562], ["C", "2i", 0.1152, 0.6057, 0.7151], ["C", "2i", 0.2348, 0.4267, 0.4057], ["C", "2i", 0.2714, 0.7548, 0.9367], ["C", "2i", 0.2973, 0.6239, 0.1873], ["C", "2i", 0.3113, 0.6975, 0.8104], ["C", "2i", 0.3175, 0.3961, 0.7006], ["C", "2i", 0.3757, 0.4671, 0.1472], ["C", "2i", 0.393, 0.2401, 0.6594], ["C", "2i", 0.4148, 0.8601, 0.7801], ["C", "2i", 0.4117, 0.7682, 0.2839], ["C", "2i", 0.4325, 0.5459, 0.7949], ["H", "2i", 0.01, 0.3541, 0.5911], ["H", "2i", 0.1466, 0.6347, 0.1433], ["H", "2i", 0.1796, 0.8606, 0.9448], ["H", "2i", 0.1928, 0.639, 0.955], ["H", "2i", 0.3285, 0.9698, 0.7931], ["H", "2i", 0.3643, 0.3565, 0.4204], ["H", "2i", 0.348, 0.8878, 0.3145], ["H", "2i", 0.4147, 0.8067, 1.0046], ["H", "2i", 0.4261, 0.8205, 0.6863], ["H", "2i", 0.4338, 0.0901, 0.1603], ["O", "2i", 0.2481, 0.5861, 0.4658], ["N", "2i", 0.0645, 0.9862, 0.2109], ["N", "2i", 0.1281, 0.4354, 0.659], ["Cl", "2i", 0.2286, 0.2934, 0.0229], ["Cl", "2i", 0.2478, 0.0628, 0.5388]], "relaxed_in": "r²SCAN+rVV10", "starting_structure": "a measured one from the Crystallography Open Database"}, "values": {"r²SCAN_gap_without_the_coupling_eV": 2.72, "r²SCAN_gap_with_the_coupling_eV": 2.72, "valence_top_at": "zone-boundary point k = (0.5, 0, 0)", "conduction_bottom_at": "near k = (0.08, −0.29, 0.5)", "valence_spin_splitting_meV": 0, "valence_spin_splitting_coefficient_α_eV_Å": 0, "conduction_spin_splitting_meV": 0, "conduction_spin_splitting_coefficient_α_eV_Å": 0}, "ground_state": {"method": "r²SCAN+rVV10", "program": "dft", "energy_above_hull_meV_per_atom": 327, "magnetic_order": "none"}, "notes_on_the_results": {"notes": ["Without the coupling, neither edge is a threefold level that lies clear of the other bands, so no split-off energy is given.", "The remaining notes are on the crystal's structure and ground state.", "Its volume ends 7% smaller than in the measured structure from which it began. The calculation leaves out thermal and zero-point expansion."]}, "run_times": {"this_property": ["r²SCAN single point, 2 runs (56 atoms): 15 s (24 k-points) and 21 s (80 k-points) on 16 vCPUs (Intel Xeon).", "r²SCAN single point with band energies, 2 runs (56 atoms, 24 k-points): 11 s (bands at 63 k-points) and 38 s (bands at 107 k-points) on 16 vCPUs.", "r²SCAN+SOC single point with band energies (56 atoms, 24 k-points, with a search for the band edges over many further k-points): 52 s on 16 vCPUs (Intel Xeon).", "Together these used 37 vCPU-minutes."]}}